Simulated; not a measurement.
{"formula": "Cd5TeS4", "space_group": "I-4m2", "property": "Raman spectrum", "method": {"name": "harmonic modes at Γ, from force constants by displacements in r²SCAN+rVV10, and Born charges and Raman tensors by perturbation theory in r²SCAN, with Placzek's formula for a powder's areas at 532 nm and 300 K, off resonance", "program": "The DFT code, with our own scripts for the modes, their symmetries and their areas", "known_error": "In our tests on 40 insulators, half of 110 measured Raman lines were met within 1.4%, and nine in ten within 7%; the line of largest area was the one that is measured strongest in 8 of 10 crystals (whose spectra we took from memory), and no efficiency was set against a measured one."}, "notes": ["Strongest means of largest area. Widths aren't calculated, and a narrow line may stand taller.", "Only a few kinds of bond are examined in naming a mode's motion, so it may also stretch others.", "Stability away from Γ wasn't calculated.", "The values leave out spin–orbit coupling.", "The remaining notes are on the crystal's structure and ground state.", "Without spin–orbit coupling, a narrow gap in r²SCAN+rVV10 of a compound of Sb, Te, Hg or Tl can be too wide as well as too narrow.", "With spin–orbit coupling a gap in r²SCAN+rVV10 is usually too narrow, so it needn't be nearer the real one than the gap without."], "caution": "Some of these results are doubtful; see the notes after them.", "values": {"lines_allowed_by_symmetry": 18, "strongest_line_cm-1": 136, "strongest_line_percent_of_area": 29, "strongest_line_efficiency_1e-9_per_cm_per_sr": 310, "total_efficiency_1e-9_per_cm_per_sr": 1100, "lines": [{"frequency_cm-1": 28, "symmetry": "E", "area_percent_of_strongest": null, "kinetic_energy_and_motion": "Cd 68%, Te 24%"}, {"frequency_cm-1": 41, "symmetry": "E", "area_percent_of_strongest": null, "kinetic_energy_and_motion": "Cd 79%"}, {"frequency_cm-1": 48, "symmetry": "E", "area_percent_of_strongest": null, "kinetic_energy_and_motion": "Cd 85%"}, {"frequency_cm-1": 54, "symmetry": "E", "area_percent_of_strongest": "<1", "kinetic_energy_and_motion": "Cd 87%"}, {"frequency_cm-1": 73, "symmetry": "B2", "area_percent_of_strongest": 3, "kinetic_energy_and_motion": "Cd 68%, Te 23%"}, {"frequency_cm-1": 82, "symmetry": "A1", "area_percent_of_strongest": 64, "kinetic_energy_and_motion": "Cd 84%, S 16%"}, {"frequency_cm-1": 129, "symmetry": "B2", "area_percent_of_strongest": 1, "kinetic_energy_and_motion": "Cd 90%"}, {"frequency_cm-1": 136, "symmetry": "A1", "area_percent_of_strongest": 100, "kinetic_energy_and_motion": "Cd 97%"}, {"frequency_cm-1": 149, "symmetry": "E", "area_percent_of_strongest": 1, "kinetic_energy_and_motion": "Te 52%, Cd 48%"}, {"frequency_cm-1": 169, "symmetry": "B2", "area_percent_of_strongest": 1, "kinetic_energy_and_motion": "Te 51%, Cd 46%"}, {"frequency_cm-1": 232, "symmetry": "B2", "area_percent_of_strongest": 26, "kinetic_energy_and_motion": "S 80%, Cd 17%; stretches Cd–S"}, {"frequency_cm-1": 236, "symmetry": "E", "area_percent_of_strongest": 35, "kinetic_energy_and_motion": "S 79%, Cd 20%; stretches Cd–S"}, {"frequency_cm-1": 247, "symmetry": "E", "area_percent_of_strongest": "<1", "kinetic_energy_and_motion": "S 83%, Cd 17%; stretches Cd–S"}, {"frequency_cm-1": 262, "symmetry": "E", "area_percent_of_strongest": "<1", "kinetic_energy_and_motion": "S 86%; stretches Cd–S"}, {"frequency_cm-1": 275, "symmetry": "E", "area_percent_of_strongest": "<1", "kinetic_energy_and_motion": "S 88%; stretches Cd–S"}, {"frequency_cm-1": 278, "symmetry": "A1", "area_percent_of_strongest": 16, "kinetic_energy_and_motion": "S 97%; stretches Cd–S"}, {"frequency_cm-1": 279, "symmetry": "B2", "area_percent_of_strongest": "<1", "kinetic_energy_and_motion": "S 89%; stretches Cd–S"}, {"frequency_cm-1": 280, "symmetry": "A1", "area_percent_of_strongest": 99, "kinetic_energy_and_motion": "S 84%, Cd 16%; stretches Cd–S"}], "optical_modes_by_where_symmetry_allows_them": {"Raman": "4A1", "Raman and infrared": "5B2 + 9E"}, "mean_electronic_permittivity": 6.03}, "structure": {"cell": {"a": 4.256, "c": 29.538}, "sites": [["Cd", "2a", 0, 0, 0], ["Cd", "4e", 0, 0, 0.1896], ["Cd", "4e", 0, 0, 0.4056], ["Te", "2c", 0, 0.5, 0.25], ["S", "4f", 0, 0.5, 0.0472], ["S", "4f", 0, 0.5, 0.6418]], "relaxed_in": "r²SCAN+rVV10", "starting_structure": "a calculated one from the Materials Project"}, "ground_state": {"method": "r²SCAN+rVV10", "program": "dft", "energy_above_hull_meV_per_atom": 23, "magnetic_order": "none"}, "notes_on_the_results": {"notes": ["Its lines under 50 cm⁻¹ aren't counted among the strongest, in the shares or in the efficiencies. They lie close to the laser's own line, and their areas go nearly as the inverse square of an unsure frequency. As calculated, and in percent of the strongest line above 50 cm⁻¹, those areas are 8 at 28, 2 at 41 and under 1 at 48 cm⁻¹.", "The line at 280 cm⁻¹ is 99% as strong as the strongest, so a small error could make them change places.", "In the vibration at 136 cm⁻¹, with the largest move of an atom taken as 0.1 Å, the first-order changes of length include −0.02 to +0.05 Å for Cd–S (2.54 to 2.55 Å long) and −0.06 Å for Cd–Te (2.78 Å long).", "For the three strongest lines above 50 cm⁻¹, the sites with at least 15% of the kinetic energy are: Cd2 (73%) and Cd3 (24%) in the A1 line at 136 cm⁻¹; S2 (54%) and S1 (29%) in the A1 line at 280 cm⁻¹; Cd3 (64%) and Cd2 (20%) in the A1 line at 82 cm⁻¹. An element's sites are numbered in the structure's order.", "With a least direct gap of only 0.94 eV in r²SCAN+rVV10, the Raman strengths are rough, and in our test a gap of 1.2 eV gave ZnO the wrong strongest line. They grow fast as a gap narrows, so any error in the gap shows in them, and a laser of 2.33 eV that is near the real gap, or above it, gives other strengths, by resonance.", "Polar modes are given at their transverse frequencies, with only the Raman area that is scattered within about 15 cm⁻¹ of those. Their longitudinal and oblique waves scatter at other frequencies, up to 287 cm⁻¹, and are left out of the lines, the total and the shares.", "The remaining notes are on the crystal's structure and ground state.", "Learned potentials relaxed some other structures of this formula and put them higher, and DFT didn't calculate them, so one may still be lower."]}, "run_times": {"this_property": ["r²SCAN+rVV10 finite-difference Γ-point phonons with their ground state (10 atoms, 100 k-points): 87 s on 16 vCPUs (AMD EPYC).", "r²SCAN DFPT permittivity and Born charges with their ground state (10 atoms, 100 k-points, 675-point k-mesh for the density and further k-points of its own for the field's response): 73 s on 16 vCPUs (AMD EPYC).", "r²SCAN DFPT Raman tensors and χ⁽²⁾ with their ground state (10 atoms, 49 k-points, 648-point k-mesh for the density and further k-points of its own for the field's response): 11 min on 16 vCPUs (AMD EPYC).", "Together these used 3.6 vCPU-hours."]}}